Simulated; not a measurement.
{"material": "amorphous Si₃₂Ge₂₅Se₄₃", "nominal_atomic_percent": {"Ge": 25.0, "Se": 43.0, "Si": 32.0}, "how_its_cells_were_made": "A learned potential (a NEP) cooled 6 melts of about 100 atoms (starting temperature 1200 K) at 0.7 K/ps, under 0.3 GPa, and another, PET-MAD, annealed them. VASP, in r²SCAN+rVV10 without spin, then relaxed each glass's atoms and volume at 0 K. The melts were cooled under a load, which was chosen to bring six trial glasses near their measured densities. So fast a quench leaves more disorder than a real glass has, and the composition may really crystallise or unmix.", "cell": "Number 5 of 6. One cell's values scatter about the glass's.", "atoms_in_the_cell": {"Ge": 25, "Se": 43, "Si": 32}, "structure": {"method": "A learned potential's quench, last relaxed in r²SCAN+rVV10 by our DFT code.", "cubic_cell_side_angstrom": 13.728, "positions_angstrom": {"Ge": [[0.06, 2.39, 0.81], [8.91, 4.95, 0.8], [11.98, 13.23, 11.42], [13.03, 12.34, 1.64], [11.1, 0.12, 1.06], [6.98, 1.25, 6.09], [4.37, 12.28, 5.92], [11.96, 1.89, 11.52], [6.38, 10.65, 9.52], [0.04, 12.38, 12.96], [12.67, 10.03, 2.71], [7.07, 13.28, 0.46], [9.84, 10.45, 6.88], [9.91, 2.4, 10.34], [6.1, 9.82, 3.3], [10.31, 0.93, 3.28], [5.14, 12.46, 10.58], [1.85, 3.09, 10.9], [11.36, 2.47, 0.13], [5.81, 0.48, 2.45], [10.49, 9.14, 1.55], [0.55, 0.62, 2.5], [2.81, 1.43, 9.4], [5.54, 11.79, 12.89], [7.89, 0.69, 3.91]], "Se": [[1.58, 12.36, 7.07], [8.16, 2.98, 7.2], [0.8, 9.84, 9.74], [2.9, 6.8, 10.37], [5.44, 8.71, 10.5], [4.7, 8.04, 7.02], [12.78, 12.99, 9.19], [3.58, 12.41, 0.5], [10.38, 6.86, 2.7], [12.81, 6.97, 9.5], [2.22, 5.88, 0.3], [2.63, 0.1, 3.74], [7.79, 5.77, 12.46], [0.85, 8.65, 2.31], [12.3, 9.11, 12.6], [9.37, 12.27, 0.16], [2.4, 9.42, 12.95], [5.39, 8.12, 0.53], [6.39, 12.33, 4.08], [13.6, 4.44, 2.06], [9.8, 4.75, 9.82], [11.49, 2.55, 6.84], [2.19, 5.59, 7.43], [12.19, 5.42, 12.64], [5.45, 4.51, 5.56], [5.47, 4.25, 9.72], [11.85, 11.81, 6.05], [0.91, 9.09, 6.08], [3.23, 6.79, 3.86], [1.87, 3.39, 4.48], [3.6, 10.6, 4.01], [8.47, 9.37, 12.37], [9.51, 13.16, 7.98], [11.22, 8.38, 5.98], [12.73, 1.3, 4.26], [6.81, 5.06, 2.12], [10.29, 9.68, 9.23], [7.44, 1.7, 13.17], [10.03, 3.35, 3.45], [12.7, 5.28, 5.28], [3.98, 2.71, 0.37], [7.94, 7.33, 5.76], [9.08, 10.16, 3.46]], "Si": [[0.76, 4.21, 6.29], [8.18, 0.97, 11.14], [1.59, 0.95, 7.39], [12.71, 9.98, 5.11], [13.58, 2.51, 7.77], [1.1, 12.02, 9.3], [9.54, 12.7, 11.5], [1.98, 2.12, 13.1], [6.25, 11.04, 7.16], [3.89, 6.16, 5.95], [2.14, 8.8, 4.18], [11.99, 5.03, 10.36], [4.89, 2.41, 6.37], [2.17, 13.51, 12.73], [13.37, 3.16, 10.04], [8.69, 10.7, 10.47], [13.24, 7.22, 11.75], [4.1, 4.82, 13.21], [2.83, 13.08, 10.51], [6.08, 5.92, 0.16], [9.54, 8.15, 4.37], [7.23, 13.18, 7.65], [0.5, 10.23, 12.02], [1.82, 7.31, 12.29], [12.3, 3.62, 3.72], [3.59, 4.71, 10.94], [2.83, 1.59, 5.5], [4.96, 2.22, 8.78], [6.17, 9.41, 12.54], [9.84, 1.73, 8.11], [6.38, 9.06, 5.71], [6.41, 0.51, 9.61]]}}, "density": {"method": "The volume that VASP's r²SCAN+rVV10 gave after the learned potential's quench.", "known_error": "It was about 4% under the measured density in 32 chalcogenide glasses and films.", "g_per_cm3": 3.92}, "thermal_conductivity": {"method": "Calculated by the harmonic theory of Allen and Feldman, in r²SCAN+rVV10 without spin, by our plane-wave PAW DFT code. That relaxed the cell's atoms again at its volume, to 0.003 eV/Å, and found its force constants by perturbation theory, at 300 eV and Γ. They were interpolated to 4×4×4 wavevectors, with the long-ranged forces of the Born charges. A mode's diffusivity sums its couplings to the others by the heat flux, and we gave that sum's delta function a Gaussian's standard deviation of 0.54 meV, which is four spacings of the lower half of the modes. The modes have Bose–Einstein statistics, and the structure is frozen at every temperature. Anharmonicity, the long free paths of sound waves, any electrons' heat and a film's interfaces are left out.", "known_error": "It usually reads low, and it failed its check on changes. For about 35 chalcogenide glasses and films at room temperature, it gave a median of about 0.75 of the measured value, and 0.6 to 1.15 for eight in ten. Most bulk selenides read about 0.7, as did Ge₂Sb₂Te₅, the best-measured film, while one laboratory's films and two Te-rich glasses mostly read high. It followed the changes among bulk Ge–Ga–Se glasses, but among like tellurides it did worse than assuming none. Other temperatures are unchecked, and many such glasses soften or crystallise below 600 K.", "at_300_k_w_per_m_k": 0.21, "along_x_y_and_z_at_300_k_w_per_m_k": [0.243, 0.201, 0.185], "by_temperature_w_per_m_k": {"100 K": 0.173, "150 K": 0.191, "200 K": 0.201, "250 K": 0.206, "300 K": 0.21, "400 K": 0.213, "500 K": 0.215, "600 K": 0.216}}, "dielectric_response": {"method": "Perturbation theory in r²SCAN+rVV10 by our DFT code, on one shifted k-point, with the ions' part from the harmonic modes at Γ. One soft mode can dominate that part in a cell.", "known_error": "These weren't checked against measurements, and defect levels in a quenched cell's gap can inflate them. In 99 chalcogenide cells the electronic constant was a median 6% above that of a method in VASP, and the static one 9%. In this cell, the program warned that the k-points may be too few for this response.", "electronic_dielectric_constant": 9.28, "static_dielectric_constant": 12.7, "mean_born_charges_e": {"Ge": 0.82, "Se": -1.59, "Si": 1.49}}, "run_times": ["r²SCAN+rVV10 relaxation, perturbation theory with a field and Allen–Feldman sums in our DFT code (100 atoms): 693 s on 16 vCPUs (AMD EPYC)."]}